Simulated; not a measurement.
{"formula": "Cs3YTa2O8", "space_group": "P-3m1", "property": "refractive index and optical absorption", "method": {"name": "r²SCAN by independent particles, moved to HSE06's gap, without excitons, local fields, phonons or spin–orbit coupling", "program": "dft", "known_error": "In our tests on 54 crystals with direct gaps over 1.2 eV, it missed the refractive index measured below the gap by 3% on average, while Abbe numbers were about a quarter too high, and absorption near the edge was often only half the measured."}, "notes": ["The onsets share the error of HSE06's gap. In our tests on 35 oxides of early transition metals to which it gave over 4 eV, HSE06's gap was always wider than the measured one, mostly an edge of absorption, by 1.0 eV on average.", "The remaining notes are on the crystal's structure and ground state.", "In a wide-gap oxide of Ti, V, Nb, Ta, Mo or W, the gap in r²SCAN is typically 0 to 15% below the measured edge of absorption, by our tests."], "values": {"refractive_index_at_long_wavelengths": 1.78, "electronic_permittivity": 3.17, "refractive_index_at_589_nm": 1.81, "refractive_index_at_589_nm_by_polarisation": {"across c": 1.8, "along c": 1.82}, "birefringence_at_long_wavelengths": 0.023, "birefringence_at_589_nm": 0.025, "abbe_number": 44, "onset_of_direct_absorption_at_1_per_μm_eV": 6.27, "onset_above_band_gap_eV": 0.24, "onset_of_direct_absorption_at_10_per_μm_eV": 6.76, "direct_absorption_at_589_nm_per_μm": 0, "efficiency_of_an_ideal_solar_cell_0.5_μm_thick_by_direct_absorption_percent": 0.0}, "structure": {"cell": {"a": 6.303, "c": 8.402}, "sites": [["Cs", "1a", 0, 0, 0], ["Cs", "2d", "1/3", "2/3", 0.2776], ["Y", "1b", 0, 0, 0.5], ["Ta", "2d", "1/3", "2/3", 0.7259], ["O", "2d", "1/3", "2/3", 0.9406], ["O", "6i", 0.1707, 0.8293, 0.6556]], "relaxed_in": "r²SCAN", "starting_structure": "a guess, made by putting other elements into a known structure and scaling its cell"}, "ground_state": {"method": "r²SCAN", "program": "dft", "energy_above_hull_meV_per_atom": 24, "magnetic_order": "none"}, "notes_on_the_results": {"notes": ["Every transition is moved up by 0.84 eV, which makes the least direct gap 6.15 eV, as in HSE06. The band gap in HSE06 is 6.03 eV, and without phonons nothing is absorbed between the two.", "The transition across r²SCAN's least direct gap, at Γ, is weak: its Kane energy 2|p|²/m is 0.27 eV, as a mean over polarisations (0.40 across c and 0.00 along c). That is summed over the 2 transitions within about 0.03 eV of the lowest. The first transition at that point whose mean Kane energy is 1 eV or more lies 0.12 eV higher.", "The polarisations' onsets lie close together: their spread, from where one reaches 1 per μm to where all do, is 0.02 eV.", "Up to 13 eV, the mean ε₂, smoothed by 0.1 eV, has peaks of 5.2 at 7.9 eV and 4.7 at 9.9 eV."]}, "run_times": {"this_property": ["HSE06 single point with band energies (14 atoms, 18 k-points, bands at 3 k-points): 17 s on 16 vCPUs (Intel Xeon).", "r²SCAN single point with independent-particle optics (14 atoms, 72 k-points, 127 bands, k·p interpolation between the k-points): 1.7 min on 4 vCPUs (Intel Xeon).", "r²SCAN single point with independent-particle optics (14 atoms, 72 k-points, 1 k-point for the optics, 48 empty bands): 19 s on 4 vCPUs (Intel Xeon).", "Together these used 13 vCPU-minutes."]}}